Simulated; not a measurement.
{"formula": "SrMgP3O2N5", "space_group": "P2_1/c", "property": "point defect", "of": {"defect": "Li on Mg's site"}, "method": {"name": "HSE06 supercell at one k-point, with the atoms held where r²SCAN left them after a search in PBEsol, and corrected for its size", "program": "VASP 6.6.1, with our DFT code for the band gap and the permittivities, and pydefect 0.10.1 for the correction", "known_error": "Only two deep acceptors' levels were checked, which were 0.06 and 0.13 eV deeper than measured; it binds localised holes less deeply than our study in r²SCAN, by up to 2 eV in the widest gaps."}, "notes": ["Charges from +1 to −1 were calculated, in a supercell of 96 atoms whose images lie 9.6 Å apart. There, at one mean-value k-point, away from Γ, VASP relaxed eight defect structures with PBEsol, and then, with r²SCAN, the best at each charge that the defect held. A relaxation stops, often at its first step in the second functional, once it is predicted to gain under 4 meV more in the first or 8 meV in the second, and that gain is counted. One that runs out of steps may have up to 50 meV left. The size correction (after Kumagai and Oba) uses a static permittivity of 9.3 to 10.6 by axis.", "Only the nearest neighbours are listed, so longer bonds may be left out.", "The remaining notes are on the crystal's structure and ground state.", "The gap in r²SCAN is typically 20 to 30% too narrow, by our tests."], "caution": "Some of these results are doubtful; see the notes after them.", "structure": {"cell": {"a": 6.942, "b": 6.622, "c": 13.954, "beta": 118.42}, "sites": [["Sr", "4e", 0.0188, 0.2457, 0.3935], ["Mg", "4e", 0.4797, 0.0065, 0.115], ["P", "4e", 0.2242, 0.2406, 0.7102], ["P", "4e", 0.2408, 0.7245, 0.9116], ["P", "4e", 0.4366, 0.5172, 0.1195], ["O", "4e", 0.2125, 0.0917, 0.1298], ["O", "4e", 0.2788, 0.55, 0.4502], ["N", "4e", 0.0142, 0.6997, 0.7992], ["N", "4e", 0.2295, 0.5822, 0.0029], ["N", "4e", 0.3243, 0.0239, 0.6971], ["N", "4e", 0.3911, 0.2046, 0.3381], ["N", "4e", 0.4478, 0.6889, 0.8898]], "relaxed_in": "r²SCAN", "starting_structure": "a calculated one from the Materials Project"}, "values": {"host_band_gap_eV": 5.62, "stable_charges": [0, -1], "further_charges_may_be_stable": true, "transition_levels": [{"charges": "0/-1", "above_valence_band_eV": null, "below_conduction_band_eV": null}]}, "ground_state": {"method": "r²SCAN", "program": "our DFT code", "energy_above_hull_meV_per_atom": 0, "magnetic_order": "none"}, "notes_on_the_results": {"notes": ["VASP then ran HSE06 on two of the defect's structures and on the perfect cell, with the atoms held. Those are the states that were stable in r²SCAN or might become so, and the hybrid hasn't tested any other charge. The valence-band top is the perfect cell's highest level, moved by r²SCAN's step from its k-point to the true top, and the gap of 5.6 eV is HSE06's by our DFT code.", "As the Fermi level rises through the gap, the defect's charge goes from 0 to −1. (0/−1) isn't settled: at a charge of 0, the study in r²SCAN, with self-interaction taken out, traps its hole, and the hybrid binds it less than that study does, and by under 0.6 eV if at all, on a structure from that study. It isn't known whether the defect can turn positive.", "Counting from the valence-band top, the study from r²SCAN's energies, in the same gap, has (0/−1) at 0.98 eV. That study's energy at a charge of 0 isn't plain r²SCAN's, whose self-interaction tends to spread a carrier. The trapped hole's energy is taken from its orbital, as calculated in the same structure without that carrier.", "At a charge of −1, it has 3 O at 2.00 to 2.43 Å and 3 N at 2.10 to 2.43 Å, where Mg had 3 O at 2.04 to 2.27 Å and 3 N at 2.09 to 2.32 Å.", "With self-interaction taken out, the study in r²SCAN traps a hole 0.98 eV from the valence-band top, at a charge of 0. Methods can differ by half an eV or more on such a carrier, even on one structure.", "These further numbers aren't settled. A state at a charge of 0 isn't counted, since a carrier is bound less than in r²SCAN with its self-interaction taken out. If it is counted, then by HSE06's own states, at 0 and −1, (0/−1) lies 0.55 eV above the valence-band top.", "No starting structure put a second hole into the first one's distortion, so a state with two may lie lower than any here, which would deepen its level or add one.", "HSE06 often makes so wide a gap too narrow, by a few tenths of an eV or, in the widest, by over 2 eV, so levels may lie further from one edge or both than is given, and one just inside the true gap may be missed."]}, "run_times": {"this_property": ["Our DFT code, r²SCAN single point (48 atoms, 18 k-points): 12 s on 16 vCPUs (Intel Xeon).", "Our DFT code, HSE06 single point with band energies (48 atoms, 8 k-points, bands at 1 k-point): 92 s on 16 vCPUs (AMD EPYC).", "Our DFT code, r²SCAN single point with band energies (48 atoms, 36 k-points, bands at 4 k-points): 18 s on 16 vCPUs (Intel Xeon).", "Our DFT code, r²SCAN DFPT Γ-point phonons, permittivity and Born charges with their ground state (48 atoms, 18 k-points, further k-points of its own for the field's response): 2.3 min on 16 vCPUs (AMD EPYC).", "pydefect, finite-size charge corrections, 18 runs: 2 to 4 s each on 4 vCPUs (AMD EPYC), summing to 44 s.", "Its runs, timed or not, include those on the perfect crystal, and the semilocal search for the defect's structures."]}}